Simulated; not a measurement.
{"formula": "Mn3Pt12Ag", "space_group": "P4/mmm", "property": "electric field gradients and quadrupole couplings", "method": {"name": "r²SCAN", "program": "dft", "known_error": "In our tests on 74 crystals, none a known magnet or with a U, 83 quadrupole couplings lay typically 10% from the measured ones, but small ones can be far off, and in four salts with nearly degenerate d orbitals Fe's Mössbauer splittings were mostly 1.6 to 3 times too large."}, "notes": ["Spin–orbit coupling is left out, which can move the gradients at and beside Pt. In our tests it moved some heavy elements' by next to nothing, and Bi's in Bi₂Se₃ by over half.", "The gradients are those of the magnetic state, whose order, uneven filling of the orbitals or slight distortion can give a site a gradient or an asymmetry that the structure's symmetry forbids.", "The remaining notes are on the crystal's structure and ground state.", "r²SCAN can give a metal moments that are too large, or that the real one lacks, and can choose the wrong order."], "caution": "Some of these results are doubtful; see the notes after them.", "structure": {"cell": {"a": 3.923, "c": 15.724}, "sites": [["Mn", "1a", 0, 0, 0], ["Mn", "2g", 0, 0, 0.2482], ["Pt", "1c", 0.5, 0.5, 0], ["Pt", "1d", 0.5, 0.5, 0.5], ["Pt", "2h", 0.5, 0.5, 0.2474], ["Pt", "4i", 0, 0.5, 0.1239], ["Pt", "4i", 0, 0.5, 0.3704], ["Ag", "1b", 0, 0, 0.5]], "relaxed_in": "r²SCAN", "starting_structure": "a calculated one from the Alexandria database"}, "values": {"sites": null}, "ground_state": {"method": "r²SCAN", "program": "dft", "energy_above_hull_meV_per_atom": 16, "magnetic_order": "antiferromagnetic"}, "notes_on_the_results": {"notes": ["The gradients are for atoms at rest. Vzz is the tensor's principal value of largest size, in 10²¹ V/m², and η its asymmetry. A site's number counts its element's sites in the structure's order. None is given as a value, since a gradient at Pt didn't settle.", "At Pt1, Vzz = −3.87 along c and η = 0.", "The gradient at Pt2 didn't settle, since its Vzz of about +0.27 changes by 0.58 on a coarser mesh of k-points.", "At Pt3, Vzz = −5.13 along c and η = 0. A coarser mesh of k-points changes it by 7%.", "At Pt4, Vzz = −4.29 at right angles to c and η = 0.20. A coarser mesh of k-points changes it by 6%.", "At Pt5, Vzz = −4.87 at right angles to c and η = 0.22. A coarser mesh of k-points changes it by 7%.", "By Löwdin's projections, Pt3's d orbitals hold 9.00 electrons, and dxy + dx²−y² − (dxz + dyz)/2 − dz² is +0.10, with z along the axis of Vzz; Pt4's d orbitals hold 9.01 electrons, and dxy + dx²−y² − (dxz + dyz)/2 − dz² is +0.10, with z along the axis of Vzz; Pt5's d orbitals hold 9.02 electrons, and dxy + dx²−y² − (dxz + dyz)/2 − dz² is +0.09, with z along the axis of Vzz. These counts move charge from anions to cations, so they compare only between sites with like neighbours, and to about 0.03 electron. A positive imbalance makes Vzz more positive, but uneven p orbitals, which aren't counted, often outweigh it.", "Vzz at other sites: Mn1 +0.03, Mn2 −0.31, Ag +1.30.", "At another element's site that isn't called unsure, a coarser mesh of k-points may change the gradient by up to a quarter, or by 0.04 × 10²¹ V/m² where it is small."]}, "run_times": {"this_property": ["r²SCAN single point with electric field gradients, 2 runs (32 atoms, spin-polarised, 800 eV cutoff): 64 s (128 k-points) and 3.9 min (200 k-points) on 16 vCPUs.", "r²SCAN single point (32 atoms, 576 k-points, spin-polarised): 5.8 min on 16 vCPUs (Intel Xeon).", "Together these used 2.9 vCPU-hours."]}}